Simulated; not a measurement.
{"formula": "Rb2KPuF6", "space_group": "C2/m", "property": "Bader charges", "method": {"name": "r²SCAN+U (U = 1 eV on Pu), with Bader's analysis of the density", "program": "our DFT code", "known_error": "In our tests on over 100 crystals, our DFT code's and VASP's mean charges of an element differed by 0.01 e in the median, and by about 0.3 e at most, in perchlorates, where our DFT code's match a calculation with all the electrons."}, "notes": ["A Bader charge is not an oxidation state: in a salt it's usually smaller, and in an alloy it also counts how the atoms share the space.", "Our own script averages the atoms' charges, and gives any maximum of the density on a bond between two like atoms of a non-metal or metalloid to those atoms.", "The values leave out spin–orbit coupling.", "The remaining notes are on the crystal's structure and ground state.", "With spin–orbit coupling a gap in r²SCAN+U is usually too narrow, so it needn't be nearer the real one than the gap without.", "r²SCAN+U can choose the wrong magnetic order, or give one to a crystal that really has none."], "caution": "The crystal's structure or ground state is in some doubt; see the notes after the results.", "values": {"mean_charges_e": {"Rb": 0.91, "K": 0.89, "Pu": 2.27, "F": -0.83}, "mean_basin_volumes_Å3": {"Rb": 28.2, "K": 19.5, "Pu": 19.1, "F": 19.0}}, "structure": {"cell": {"a": 11.654, "b": 6.581, "c": 6.716, "beta": 125.54}, "sites": [["Rb", "4i", 0.2499, 0, 0.7698], ["K", "2a", 0, 0, 0], ["Pu", "2d", 0, 0.5, 0.5], ["F", "4i", 0.2682, 0, 0.375], ["F", "8j", 0.0652, 0.2636, 0.7953]], "relaxed_in": "r²SCAN+U (U = 1 eV on Pu)", "starting_structure": "a calculated one from the Alexandria database"}, "ground_state": {"method": "r²SCAN+U", "program": "our DFT code", "energy_above_hull_meV_per_atom": 37, "magnetic_order": "ferromagnetic", "kind_of_order_is_decided_in_this_method": false}, "notes_on_the_results": {"notes": ["The remaining notes are on the crystal's structure and ground state.", "The ground state's moments on plutonium are the spins alone, without the orbital moments that spin–orbit coupling brings. The real moments on plutonium, and their order, may be quite different, or they may vanish.", "The magnetic order is undecided, since the lowest states are too close to rank with confidence."]}, "run_times": {"this_property": ["Our DFT code, r²SCAN+U single point with Bader charges (10 atoms, 192 k-points, spin-polarised): 42 s on 16 vCPUs (Intel Xeon)."]}}